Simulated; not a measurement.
{"formula": "KNa2AlH6", "space_group": "R3", "property": "Bader charges", "method": {"name": "r²SCAN, with Bader's analysis of the density", "program": "our DFT code", "known_error": "In our tests on over 100 crystals, our DFT code's and VASP's mean charges of an element differed by 0.01 e in the median, and by about 0.3 e at most, in perchlorates, where our DFT code's match a calculation with all the electrons."}, "notes": ["A Bader charge is not an oxidation state: in a salt it's usually smaller, and in an alloy it also counts how the atoms share the space.", "Our own script averages the atoms' charges, and gives any maximum of the density on a bond between two like atoms of a non-metal or metalloid to those atoms.", "The remaining notes are on the crystal's structure and ground state.", "The gap in r²SCAN is typically 20 to 30% too narrow, by our tests."], "caution": "The crystal's structure or ground state is in some doubt; see the notes after the results.", "values": {"mean_charges_e": {"K": 0.8, "Na": 0.85, "Al": 2.35, "H": -0.81}, "mean_basin_volumes_Å3": {"K": 22.1, "Na": 9.9, "Al": 4.8, "H": 14.7}}, "structure": {"cell": {"a": 5.567, "c": 15.052}, "sites": [["K", "3a", 0, 0, 0], ["Na", "3a", 0, 0, 0.2285], ["Na", "3a", 0, 0, 0.7512], ["Al", "3a", 0, 0, 0.5518], ["H", "9b", 0.0212, 0.2798, 0.4884], ["H", "9b", 0.121, 0.7254, 0.2914]], "relaxed_in": "r²SCAN", "starting_structure": "a calculated one from the Alexandria database"}, "ground_state": {"method": "r²SCAN", "program": "our DFT code", "energy_above_hull_meV_per_atom": 61, "magnetic_order": "none"}, "notes_on_the_results": {"notes": ["The remaining notes are on the crystal's structure and ground state.", "Another structure of this formula, one from the Materials Project in space group P2_1, lies 44 meV per atom below the crystal."]}, "run_times": {"this_property": ["Our DFT code, r²SCAN single point with Bader charges (10 atoms, 7×7×7 k-mesh): 9 s on 4 vCPUs (Intel Xeon)."]}}